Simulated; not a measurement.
{"material": "amorphous Si₀.₉Ga₀.₁O₁.₄₂N₀.₃₅ on Si", "family": "amorphous insulators on silicon, germanium and other cubic channels", "design": {"channel": "Si", "host": "Si", "guest": "Ga", "share": 0.1, "nitrogen": 0.2}, "what": "one periodic stack of amorphous Si₀.₉Ga₀.₁O₁.₄₂N₀.₃₅ and Si(001), with two interfaces", "formula": "Ga5N21O82Si133", "method": "A stack is periodic, with two abrupt interfaces on Si(001), and has no native oxide, interlayer, hydrogen or fixed charge. The insulator has just enough extra anions to take the electrons of the faces' cut bonds. The insulator was melted and quenched between the faces by the learned potential PET-MAD, with every mass set to 25 u, under restraints that keep the channel whole, its back bonds free of anions, the anions apart and the film unpolarised. Then r²SCAN relaxed it for up to about eight steps at one k-point, with the channel's inner planes held, and lined up the two sides by the potentials at their atoms. The insulator's edges are medians over 5 cells of the glass alone, which PET-MAD quenched and r²SCAN relaxed. They are from PBE0 with 1/ε∞ of exact exchange, in one snapshot of PET-MAD's zero-point and 300 K vibrations. The channel's edges are HSE06's at r²SCAN's lattice, with the valence edge raised as spin–orbit coupling raises r²SCAN's. The code is our DFT code, but for the channel's lattice and spin–orbit shift and the glass's ε∞, which are VASP's.", "check_against_measurements": {"summary": "This method failed its check, against internal photoemission from one group on 12 channels and photoemission from seven groups on silicon. Between channels, a change in the insulator's conduction edge over the channel's valence edge was 0.68 eV off (root mean square), where 0.5 was allowed and predicting no change gives 0.70. A change of insulator was 0.69 eV off for electrons, against 0.64, and 0.87 for holes, against 0.92. Without silica, both were about twice as far off as predicting no change. Against internal photoemission, the conduction edges of insulators other than silica lay 0.5 eV too low on silicon, on average, and 0.5 eV too high on germanium. Barriers for holes were 0.7 eV too high on average, and Al₂O₃'s and HfO₂'s on silicon 0.9 to 2.3 eV too high. Nine of the alloy channels weren't compared, SiGe among them. The channel's gap, which the barrier for electrons subtracts, is unchecked, as are the density, the permittivity and the bonds.", "properties": {}}, "caveats": ["The potential feels no long-range field, and it sets where the ions near the interface end up, and so the interface's dipole. Melting eight pairs again in r²SCAN moved their mean barriers by up to 0.7 eV, and the standard errors leave that out.", "A stack has a gap if r²SCAN gives it over 0.3 eV at its one k-point. The others are averaged in, and the mean is unsound if they are the majority.", "By our own rule, a cell is partly crystallised if its cations' strongest Bragg peak is over half a perfect crystal's. Glassy ones have 0.15 to 0.4 of it, and some lie between.", "The hybrid's gaps of these glasses can miss those of real films by about 2 eV either way. Silica's is 9.9 eV against a measured 8.9 (Afanas'ev and Stesmans, 2000)."], "against_photoemission": "This very pair wasn't compared. In the check's SiO₂ on Si, the insulator's conduction edge over the channel's valence edge is 0.11 eV below the median of 3 series of measurements (whose values span 0.2 eV), and the barrier for holes is 1.13 eV above the median of 5 series of measurements (whose values span 0.5 eV). Nitrogen moves the valence edge, and this design may miss by another amount.", "this_stack": {"electron_barrier_ev": 3.453, "hole_barrier_ev": 2.812, "r2scan_gap_at_one_k_point_ev": 0.019}, "mean_of_all_stacks": {"electron_barrier_ev": 2.432, "hole_barrier_ev": 3.837, "percent_with_a_gap": 60.0}, "partly_crystallised": false, "strongest_bragg_peak_of_the_cations": 0.217, "mean_atom_of_the_channel_faces": {"bonds_to_insulator_anions": 1.938, "bonds_to_insulator_cations": 0.062, "bonds_along_the_face": 0.0, "share_with_under_four_bonds": 0.125}, "largest_force_left_ev_angstrom": 0.123, "quench_ps": 13.8, "structure_from_learned_potential": {"lattice_angstrom": [[10.88, 0.0, 0.0], [0.0, 10.88, 0.0], [0.0, 0.0, 32.069]], "sites_fractional": [["Si", 0.974, 0.967, 0.4188], ["Si", 0.2902, 0.2865, 0.4119], ["Si", 0.0332, 0.5213, 0.4239], ["Si", 0.2245, 0.747, 0.4278], ["Si", 0.5214, 0.0076, 0.4184], ["Si", 0.7094, 0.2343, 0.4302], ["Si", 0.4995, 0.4819, 0.4326], ["Si", 0.7681, 0.7564, 0.423], ["Si", 0.1305, 0.383, 0.3784], ["Si", 0.3736, 0.116, 0.38], ["Si", 0.1191, 0.8647, 0.378], ["Si", 0.383, 0.634, 0.3907], ["Si", 0.6244, 0.3792, 0.3836], ["Si", 0.8707, 0.1336, 0.3875], ["Si", 0.6305, 0.8657, 0.3793], ["Si", 0.8804, 0.6183, 0.382], ["Si", 0.9991, 0.2488, 0.3413], ["Si", 0.2441, 0.9962, 0.3387], ["Si", 0.9948, 0.7436, 0.337], ["Si", 0.2633, 0.5108, 0.3406], ["Si", 0.5005, 0.2523, 0.3396], ["Si", 0.7533, 0.0048, 0.3404], ["Si", 0.4984, 0.7456, 0.3403], ["Si", 0.7513, 0.4978, 0.3403], ["Si", 0.125, 0.125, 0.2968], ["Si", 0.375, 0.375, 0.2968], ["Si", 0.125, 0.625, 0.2968], ["Si", 0.375, 0.875, 0.2968], ["Si", 0.625, 0.125, 0.2968], ["Si", 0.875, 0.375, 0.2968], ["Si", 0.625, 0.625, 0.2968], ["Si", 0.875, 0.875, 0.2968], ["Si", 0.0, 0.0, 0.2544], ["Si", 0.25, 0.25, 0.2544], ["Si", 0.0, 0.5, 0.2544], ["Si", 0.25, 0.75, 0.2544], ["Si", 0.5, 0.0, 0.2544], ["Si", 0.75, 0.25, 0.2544], ["Si", 0.5, 0.5, 0.2544], ["Si", 0.75, 0.75, 0.2544], ["Si", 0.125, 0.375, 0.212], ["Si", 0.375, 0.125, 0.212], ["Si", 0.125, 0.875, 0.212], ["Si", 0.375, 0.625, 0.212], ["Si", 0.625, 0.375, 0.212], ["Si", 0.875, 0.125, 0.212], ["Si", 0.625, 0.875, 0.212], ["Si", 0.875, 0.625, 0.212], ["Si", 0.0, 0.25, 0.1696], ["Si", 0.25, 0.0, 0.1696], ["Si", 0.0, 0.75, 0.1696], ["Si", 0.25, 0.5, 0.1696], ["Si", 0.5, 0.25, 0.1696], ["Si", 0.75, 0.0, 0.1696], ["Si", 0.5, 0.75, 0.1696], ["Si", 0.75, 0.5, 0.1696], ["Si", 0.125, 0.125, 0.1272], ["Si", 0.375, 0.375, 0.1272], ["Si", 0.125, 0.625, 0.1272], ["Si", 0.375, 0.875, 0.1272], ["Si", 0.625, 0.125, 0.1272], ["Si", 0.875, 0.375, 0.1272], ["Si", 0.625, 0.625, 0.1272], ["Si", 0.875, 0.875, 0.1272], ["Si", 0.0043, 0.0022, 0.0845], ["Si", 0.2551, 0.2441, 0.0835], ["Si", 0.991, 0.5082, 0.0833], ["Si", 0.2504, 0.7513, 0.0863], ["Si", 0.4949, 0.0054, 0.0861], ["Si", 0.7431, 0.2625, 0.0824], ["Si", 0.5036, 0.4927, 0.0833], ["Si", 0.7533, 0.7498, 0.0868], ["Si", 0.1318, 0.3848, 0.0457], ["Si", 0.3851, 0.1265, 0.0383], ["Si", 0.1426, 0.8865, 0.0429], ["Si", 0.3759, 0.623, 0.0456], ["Si", 0.6175, 0.3804, 0.0321], ["Si", 0.8748, 0.1311, 0.0448], ["Si", 0.6281, 0.8782, 0.0492], ["Si", 0.8694, 0.6428, 0.0378], ["Si", 0.0136, 0.2519, 0.0089], ["Si", 0.3041, 0.9604, 0.9963], ["Si", 0.0249, 0.7618, 0.0005], ["Si", 0.2237, 0.5362, 0.0033], ["Si", 0.5276, 0.2182, 0.9785], ["Si", 0.731, 0.0176, 0.0073], ["Si", 0.5079, 0.7495, 0.009], ["Si", 0.7184, 0.5503, 0.9929], ["O", 0.6083, 0.6797, 0.5393], ["O", 0.4113, 0.8519, 0.9881], ["O", 0.5994, 0.286, 0.9386], ["O", 0.0789, 0.409, 0.7437], ["O", 0.4858, 0.0989, 0.6018], ["Si", 0.1767, 0.5982, 0.9205], ["Si", 0.333, 0.0915, 0.9159], ["N", 0.2767, 0.1381, 0.6129], ["O", 0.9209, 0.5882, 0.6647], ["Si", 0.4577, 0.3991, 0.6777], ["N", 0.1436, 0.6236, 0.4459], ["O", 0.2467, 0.5072, 0.954], ["N", 0.362, 0.7979, 0.7336], ["Si", 0.8669, 0.8723, 0.9338], ["O", 0.0465, 0.2506, 0.9601], ["O", 0.3221, 0.466, 0.6667], ["Si", 0.2881, 0.2554, 0.8417], ["N", 0.8656, 0.2474, 0.549], ["Si", 0.0986, 0.8478, 0.8319], ["O", 0.8652, 0.1172, 0.6766], ["O", 0.689, 0.0084, 0.6191], ["N", 0.406, 0.6396, 0.8235], ["O", 0.2234, 0.7378, 0.9297], ["O", 0.6736, 0.2423, 0.6194], ["N", 0.0132, 0.8412, 0.9516], ["O", 0.7257, 0.2558, 0.8642], ["O", 0.6475, 0.259, 0.7832], ["Si", 0.9251, 0.6109, 0.8267], ["Si", 0.9628, 0.1401, 0.5749], ["Si", 0.469, 0.0404, 0.835], ["Si", 0.0524, 0.3119, 0.7076], ["N", 0.5722, 0.4884, 0.4817], ["Si", 0.9524, 0.459, 0.6431], ["O", 0.0081, 0.7312, 0.8364], ["O", 0.0487, 0.2212, 0.6051], ["Si", 0.8986, 0.9845, 0.7834], ["Si", 0.3033, 0.5304, 0.8353], ["O", 0.8065, 0.9499, 0.9712], ["N", 0.4352, 0.3005, 0.5323], ["O", 0.5429, 0.8202, 0.6742], ["O", 0.4403, 0.9266, 0.8074], ["O", 0.599, 0.6089, 0.8777], ["O", 0.3049, 0.8167, 0.6579], ["O", 0.2454, 0.442, 0.5038], ["O", 0.3928, 0.3688, 0.4354], ["Si", 0.3997, 0.1248, 0.6456], ["O", 0.2134, 0.5615, 0.8743], ["O", 0.7986, 0.876, 0.7891], ["O", 0.826, 0.2138, 0.9381], ["Si", 0.8195, 0.4097, 0.5544], ["O", 0.3332, 0.0113, 0.5257], ["O", 0.2349, 0.6337, 0.6127], ["O", 0.477, 0.963, 0.4634], ["Si", 0.8915, 0.708, 0.6367], ["O", 0.592, 0.4722, 0.8083], ["O", 0.8483, 0.6397, 0.7848], ["O", 0.7669, 0.9203, 0.6836], ["Si", 0.4098, 0.8672, 0.6901], ["O", 0.0904, 0.6048, 0.5305], ["Si", 0.5712, 0.3802, 0.7698], ["O", 0.7973, 0.5104, 0.9508], ["O", 0.4029, 0.7785, 0.5844], ["N", 0.1464, 0.2744, 0.8162], ["O", 0.8302, 0.0479, 0.4979], ["Si", 0.3412, 0.4278, 0.5421], ["Si", 0.813, 0.0098, 0.6461], ["N", 0.8582, 0.1264, 0.8031], ["N", 0.8364, 0.6006, 0.871], ["Ga", 0.3614, 0.1462, 0.5587], ["O", 0.1181, 0.6425, 0.0012], ["Si", 0.746, 0.7422, 0.7739], ["Si", 0.7166, 0.6971, 0.8877], ["O", 0.0048, 0.1548, 0.8846], ["O", 0.6277, 0.71, 0.8018], ["Si", 0.681, 0.5975, 0.5037], ["Si", 0.2373, 0.4909, 0.6258], ["Si", 0.5775, 0.352, 0.5125], ["N", 0.0162, 0.4347, 0.4664], ["O", 0.7118, 0.6921, 0.4646], ["O", 0.9451, 0.3867, 0.9003], ["O", 0.1583, 0.8658, 0.5991], ["O", 0.0232, 0.1849, 0.7318], ["Si", 0.2749, 0.7745, 0.6111], ["Si", 0.6984, 0.2075, 0.9118], ["Si", 0.1478, 0.1686, 0.6391], ["Si", 0.7163, 0.1772, 0.8194], ["N", 0.69, 0.2646, 0.4836], ["O", 0.2788, 0.4032, 0.587], ["Ga", 0.0139, 0.1653, 0.8285], ["Si", 0.7004, 0.9699, 0.8743], ["O", 0.2602, 0.1927, 0.8876], ["Si", 0.765, 0.1675, 0.5174], ["Si", 0.5546, 0.6058, 0.8282], ["O", 0.6035, 0.6511, 0.9844], ["Si", 0.9639, 0.9759, 0.5057], ["O", 0.2573, 0.8616, 0.4596], ["O", 0.028, 0.5886, 0.9263], ["O", 0.1337, 0.9013, 0.8777], ["N", 0.6591, 0.3948, 0.5569], ["O", 0.7442, 0.7258, 0.6426], ["Si", 0.1067, 0.4143, 0.7932], ["Si", 0.9581, 0.249, 0.9181], ["Si", 0.8995, 0.5231, 0.9127], ["O", 0.4107, 0.0167, 0.68], ["Si", 0.6852, 0.797, 0.6816], ["O", 0.4223, 0.0186, 0.8838], ["Si", 0.6312, 0.1199, 0.595], ["O", 0.6194, 0.1164, 0.4245], ["O", 0.993, 0.4806, 0.818], ["O", 0.0938, 0.4604, 0.6306], ["O", 0.8477, 0.944, 0.8891], ["Si", 0.9865, 0.0698, 0.7024], ["N", 0.6316, 0.0513, 0.8334], ["O", 0.6566, 0.8286, 0.8719], ["N", 0.8194, 0.543, 0.5236], ["O", 0.163, 0.2702, 0.6763], ["O", 0.6498, 0.116, 0.5457], ["N", 0.2441, 0.9888, 0.9463], ["O", 0.859, 0.4342, 0.6036], ["O", 0.6227, 0.1094, 0.9925], ["O", 0.7818, 0.747, 0.9313], ["Si", 0.3658, 0.9081, 0.4917], ["Ga", 0.2104, 0.715, 0.7183], ["Si", 0.1241, 0.523, 0.491], ["O", 0.9541, 0.9665, 0.7369], ["O", 0.0367, 0.0651, 0.5387], ["O", 0.3949, 0.167, 0.8207], ["O", 0.9373, 0.3576, 0.6797], ["O", 0.8669, 0.8663, 0.4313], ["N", 0.9224, 0.0065, 0.6052], ["Ga", 0.9399, 0.6756, 0.5352], ["O", 0.2059, 0.81, 0.8026], ["N", 0.0958, 0.0355, 0.6646], ["O", 0.3542, 0.3906, 0.8454], ["Si", 0.1535, 0.8703, 0.926], ["O", 0.4088, 0.1664, 0.9518], ["O", 0.6586, 0.063, 0.9119], ["Si", 0.4606, 0.6971, 0.5463], ["O", 0.0391, 0.0022, 0.4624], ["O", 0.7099, 0.731, 0.726], ["Si", 0.0478, 0.926, 0.6275], ["O", 0.9775, 0.821, 0.6552], ["O", 0.945, 0.835, 0.5157], ["O", 0.0228, 0.9697, 0.8136], ["O", 0.2175, 0.5124, 0.7947], ["Ga", 0.3695, 0.7864, 0.7912], ["O", 0.9267, 0.696, 0.5899], ["N", 0.5532, 0.4608, 0.6414], ["O", 0.44, 0.2497, 0.6675], ["N", 0.5003, 0.4102, 0.7282], ["O", 0.4135, 0.7742, 0.5065], ["Si", 0.6257, 0.3807, 0.6085], ["O", 0.4096, 0.5587, 0.5477]]}, "structure_after_r2scan": {"lattice_angstrom": [[10.88, 0.0, 0.0], [0.0, 10.88, 0.0], [0.0, 0.0, 32.069]], "sites_fractional": [["Si", 0.9699, 0.9621, 0.4194], ["Si", 0.2868, 0.2851, 0.4119], ["Si", 0.0223, 0.5195, 0.4222], ["Si", 0.2194, 0.7382, 0.4299], ["Si", 0.512, 0.0105, 0.4164], ["Si", 0.707, 0.2286, 0.43], ["Si", 0.4977, 0.4771, 0.4316], ["Si", 0.7608, 0.753, 0.4241], ["Si", 0.1253, 0.3798, 0.3785], ["Si", 0.3706, 0.1195, 0.3769], ["Si", 0.1191, 0.8625, 0.3796], ["Si", 0.3808, 0.6318, 0.3918], ["Si", 0.6248, 0.3762, 0.3832], ["Si", 0.8695, 0.13, 0.3878], ["Si", 0.6238, 0.8633, 0.3802], ["Si", 0.8737, 0.6197, 0.3809], ["Si", 0.9965, 0.2456, 0.341], ["Si", 0.2412, 0.9933, 0.3383], ["Si", 0.9949, 0.744, 0.3375], ["Si", 0.2614, 0.5088, 0.3414], ["Si", 0.5014, 0.2533, 0.3386], ["Si", 0.7506, 0.0012, 0.3412], ["Si", 0.4952, 0.743, 0.3403], ["Si", 0.7491, 0.4962, 0.3395], ["Si", 0.125, 0.125, 0.2968], ["Si", 0.375, 0.375, 0.2968], ["Si", 0.125, 0.625, 0.2968], ["Si", 0.375, 0.875, 0.2968], ["Si", 0.625, 0.125, 0.2968], ["Si", 0.875, 0.375, 0.2968], ["Si", 0.625, 0.625, 0.2968], ["Si", 0.875, 0.875, 0.2968], ["Si", 0.0, 0.0, 0.2544], ["Si", 0.25, 0.25, 0.2544], ["Si", 0.0, 0.5, 0.2544], ["Si", 0.25, 0.75, 0.2544], ["Si", 0.5, 0.0, 0.2544], ["Si", 0.75, 0.25, 0.2544], ["Si", 0.5, 0.5, 0.2544], ["Si", 0.75, 0.75, 0.2544], ["Si", 0.125, 0.375, 0.212], ["Si", 0.375, 0.125, 0.212], ["Si", 0.125, 0.875, 0.212], ["Si", 0.375, 0.625, 0.212], ["Si", 0.625, 0.375, 0.212], ["Si", 0.875, 0.125, 0.212], ["Si", 0.625, 0.875, 0.212], ["Si", 0.875, 0.625, 0.212], ["Si", 0.0, 0.25, 0.1696], ["Si", 0.25, 0.0, 0.1696], ["Si", 0.0, 0.75, 0.1696], ["Si", 0.25, 0.5, 0.1696], ["Si", 0.5, 0.25, 0.1696], ["Si", 0.75, 0.0, 0.1696], ["Si", 0.5, 0.75, 0.1696], ["Si", 0.75, 0.5, 0.1696], ["Si", 0.125, 0.125, 0.1272], ["Si", 0.375, 0.375, 0.1272], ["Si", 0.125, 0.625, 0.1272], ["Si", 0.375, 0.875, 0.1272], ["Si", 0.625, 0.125, 0.1272], ["Si", 0.875, 0.375, 0.1272], ["Si", 0.625, 0.625, 0.1272], ["Si", 0.875, 0.875, 0.1272], ["Si", 0.0054, 0.0013, 0.0845], ["Si", 0.2552, 0.2427, 0.0837], ["Si", 0.9903, 0.5078, 0.0833], ["Si", 0.2498, 0.7506, 0.0862], ["Si", 0.4947, 0.0052, 0.086], ["Si", 0.7423, 0.2625, 0.0825], ["Si", 0.5038, 0.4918, 0.0833], ["Si", 0.753, 0.7495, 0.0868], ["Si", 0.1308, 0.3823, 0.0457], ["Si", 0.3813, 0.1232, 0.0374], ["Si", 0.1395, 0.8828, 0.0422], ["Si", 0.3745, 0.6213, 0.0458], ["Si", 0.616, 0.3775, 0.0317], ["Si", 0.8704, 0.1266, 0.0451], ["Si", 0.6253, 0.8754, 0.0495], ["Si", 0.8673, 0.6415, 0.0375], ["Si", 0.0081, 0.2503, 0.0096], ["Si", 0.2999, 0.9547, 0.9962], ["Si", 0.022, 0.7575, 0.0003], ["Si", 0.2223, 0.5335, 0.0037], ["Si", 0.5199, 0.2137, 0.981], ["Si", 0.7273, 0.013, 0.0071], ["Si", 0.5055, 0.7475, 0.0089], ["Si", 0.7148, 0.548, 0.9941], ["O", 0.5973, 0.6588, 0.5407], ["O", 0.4105, 0.8501, 0.9873], ["O", 0.5902, 0.2802, 0.9396], ["O", 0.0705, 0.3992, 0.7438], ["O", 0.4762, 0.0995, 0.6003], ["Si", 0.1717, 0.5905, 0.9213], ["Si", 0.3268, 0.0867, 0.9169], ["N", 0.2668, 0.1316, 0.6134], ["O", 0.9225, 0.5757, 0.6639], ["Si", 0.4481, 0.3908, 0.677], ["N", 0.1345, 0.614, 0.4453], ["O", 0.2446, 0.5014, 0.9544], ["N", 0.3476, 0.8039, 0.7338], ["Si", 0.8611, 0.8659, 0.9336], ["O", 0.0374, 0.2452, 0.9608], ["O", 0.3112, 0.4531, 0.6653], ["Si", 0.2787, 0.247, 0.8422], ["N", 0.8576, 0.2369, 0.549], ["Si", 0.0901, 0.838, 0.8308], ["O", 0.8509, 0.1045, 0.6776], ["O", 0.6737, 0.9999, 0.6202], ["N", 0.3973, 0.63, 0.8239], ["O", 0.219, 0.7303, 0.9298], ["O", 0.667, 0.2339, 0.6192], ["N", 0.0086, 0.8342, 0.9505], ["O", 0.7143, 0.2478, 0.8647], ["O", 0.6366, 0.2505, 0.7838], ["Si", 0.916, 0.6003, 0.827], ["Si", 0.9515, 0.128, 0.5757], ["Si", 0.4598, 0.0334, 0.8363], ["Si", 0.0435, 0.3014, 0.708], ["N", 0.5704, 0.4797, 0.4801], ["Si", 0.947, 0.4455, 0.642], ["O", 0.0042, 0.7188, 0.8348], ["O", 0.0373, 0.2078, 0.6061], ["Si", 0.8876, 0.9766, 0.7844], ["Si", 0.2937, 0.5212, 0.8355], ["O", 0.8033, 0.9447, 0.9712], ["N", 0.4252, 0.2971, 0.5293], ["O", 0.532, 0.8014, 0.6747], ["O", 0.4245, 0.9175, 0.8104], ["O", 0.5938, 0.6004, 0.8776], ["O", 0.2969, 0.8117, 0.6556], ["O", 0.2219, 0.4171, 0.5014], ["O", 0.39, 0.3659, 0.4351], ["Si", 0.392, 0.118, 0.645], ["O", 0.2046, 0.5533, 0.8746], ["O", 0.7884, 0.8672, 0.7899], ["O", 0.8166, 0.2084, 0.9386], ["Si", 0.8106, 0.3983, 0.5544], ["O", 0.3209, 0.0095, 0.5267], ["O", 0.2166, 0.6252, 0.6141], ["O", 0.447, 0.9806, 0.4595], ["Si", 0.8841, 0.6949, 0.637], ["O", 0.5847, 0.4656, 0.8075], ["O", 0.8357, 0.63, 0.786], ["O", 0.7542, 0.906, 0.6831], ["Si", 0.4003, 0.8573, 0.688], ["O", 0.0788, 0.5904, 0.5297], ["Si", 0.5641, 0.373, 0.7689], ["O", 0.7917, 0.5055, 0.9518], ["O", 0.3833, 0.7626, 0.5812], ["N", 0.1374, 0.2667, 0.8167], ["O", 0.823, 0.0375, 0.4974], ["Si", 0.3282, 0.423, 0.5373], ["Si", 0.799, 0.9985, 0.6465], ["N", 0.8481, 0.1178, 0.8045], ["N", 0.831, 0.5946, 0.872], ["Ga", 0.3494, 0.1465, 0.5588], ["O", 0.1165, 0.6391, 0.001], ["Si", 0.7355, 0.7339, 0.7747], ["Si", 0.7098, 0.6905, 0.8884], ["O", 0.9964, 0.1473, 0.8855], ["O", 0.6148, 0.7048, 0.802], ["Si", 0.6746, 0.5868, 0.5038], ["Si", 0.2284, 0.4812, 0.6245], ["Si", 0.5705, 0.344, 0.5117], ["N", 0.9955, 0.4302, 0.4635], ["O", 0.7076, 0.6877, 0.466], ["O", 0.9368, 0.38, 0.9005], ["O", 0.1433, 0.8562, 0.5987], ["O", 0.0101, 0.1756, 0.7322], ["Si", 0.2601, 0.7645, 0.6104], ["Si", 0.6879, 0.2014, 0.9128], ["Si", 0.1376, 0.1573, 0.6399], ["Si", 0.7053, 0.1695, 0.8201], ["N", 0.6836, 0.2552, 0.4832], ["O", 0.2784, 0.4049, 0.5842], ["Ga", 0.0029, 0.1605, 0.8295], ["Si", 0.6909, 0.9629, 0.875], ["O", 0.2523, 0.186, 0.8882], ["Si", 0.7577, 0.1572, 0.5171], ["Si", 0.5469, 0.597, 0.8286], ["O", 0.6, 0.6483, 0.9843], ["Si", 0.9557, 0.965, 0.5063], ["O", 0.2488, 0.8413, 0.4657], ["O", 0.0232, 0.5795, 0.9278], ["O", 0.1353, 0.8875, 0.8758], ["N", 0.6501, 0.384, 0.5566], ["O", 0.7366, 0.7062, 0.6442], ["Si", 0.0977, 0.4053, 0.7933], ["Si", 0.9486, 0.2427, 0.9187], ["Si", 0.8938, 0.5167, 0.9138], ["O", 0.4091, 0.0064, 0.6776], ["Si", 0.6751, 0.7812, 0.6819], ["O", 0.4166, 0.0137, 0.8851], ["Si", 0.6226, 0.1121, 0.5947], ["O", 0.6183, 0.1104, 0.4231], ["O", 0.9819, 0.4696, 0.8177], ["O", 0.0864, 0.4403, 0.6271], ["O", 0.839, 0.9366, 0.8888], ["Si", 0.9739, 0.0603, 0.7028], ["N", 0.6216, 0.0424, 0.8338], ["O", 0.6469, 0.821, 0.8731], ["N", 0.8121, 0.5313, 0.5234], ["O", 0.1544, 0.2577, 0.6774], ["O", 0.6437, 0.1053, 0.5456], ["N", 0.2385, 0.9815, 0.9461], ["O", 0.8488, 0.424, 0.6036], ["O", 0.6189, 0.1033, 0.9921], ["O", 0.7754, 0.7409, 0.9318], ["Si", 0.3585, 0.9098, 0.4923], ["Ga", 0.1759, 0.7758, 0.7332], ["Si", 0.1082, 0.5093, 0.4898], ["O", 0.9426, 0.9574, 0.7377], ["O", 0.0265, 0.0528, 0.5399], ["O", 0.3848, 0.1583, 0.8211], ["O", 0.9303, 0.3465, 0.6792], ["O", 0.8617, 0.8617, 0.4307], ["N", 0.9083, 0.9949, 0.6058], ["Ga", 0.93, 0.6647, 0.5354], ["O", 0.1942, 0.8033, 0.7977], ["N", 0.0838, 0.024, 0.6653], ["O", 0.3453, 0.3821, 0.8453], ["Si", 0.1496, 0.8627, 0.9253], ["O", 0.4025, 0.1609, 0.9524], ["O", 0.6506, 0.056, 0.9125], ["Si", 0.4508, 0.6916, 0.5427], ["O", 0.0338, 0.9929, 0.4636], ["O", 0.6997, 0.72, 0.727], ["Si", 0.0346, 0.9152, 0.628], ["O", 0.9666, 0.8095, 0.6558], ["O", 0.9357, 0.8232, 0.5148], ["O", 0.0132, 0.9593, 0.8139], ["O", 0.2065, 0.5056, 0.7952], ["Ga", 0.3693, 0.7756, 0.7911], ["O", 0.9158, 0.687, 0.5899], ["N", 0.5423, 0.4524, 0.6404], ["O", 0.4323, 0.2406, 0.6682], ["N", 0.4922, 0.4047, 0.7275], ["O", 0.4388, 0.7916, 0.5058], ["Si", 0.6178, 0.3718, 0.6083], ["O", 0.3814, 0.5625, 0.534]]}, "definitions": "The barrier for holes is the channel's valence edge less the insulator's, and that for electrons is the insulator's conduction edge less the channel's. By our own rule, the glass's valence edge passes over one filled level for every 20 anions, which in oxides usually puts it 0.2 to 0.7 eV under the highest, and with nitrogen can put it further. Its conduction edge passes over up to as many empty levels that are spread over fewer than ten atoms.", "run_times": ["r²SCAN and HSE06 on the channel's crystal in our DFT code (8 atoms): 26 s on 16 vCPUs (Intel Xeon).", "melt, quench and vibrations of the glass with PET-MAD, 6 runs (119 atoms): 2,761 to 3,071 s each on 4 vCPUs (AMD EPYC).", "r²SCAN relaxation of the glass in our DFT code, 5 runs (119 atoms): 201 to 391 s each on 16 vCPUs (Intel Xeon).", "levels of the glass in our DFT code, once with HSE06 and twice with dielectric-dependent PBE0, 5 runs (119 atoms): 186 to 902 s each on 16 vCPUs (AMD EPYC, Intel Xeon).", "r²SCAN relaxation of the glass in our DFT code, with no result: 1,004 s on 16 vCPUs (Intel Xeon).", "melt and quench of the insulator on the channel with PET-MAD, 10 runs (241 atoms): 746 to 1,467 s each on 16 vCPUs (AMD EPYC, Intel Xeon).", "r²SCAN relaxation of the stack in our DFT code, 10 runs (241 atoms): 98 to 322 s each on 16 vCPUs (AMD EPYC, Intel Xeon)."]}